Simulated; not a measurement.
{"formula": "BaMg2Cu", "space_group": "Cmcm", "property": "orbital make-up of the electronic states", "method": {"name": "r²SCAN, with Löwdin's projections of the states", "program": "our DFT code", "known_error": "In our tests on 61 crystals, our DFT code and VASP agreed within 0.05 eV on a centre and 1 point on a share nine times in ten, but another choice of orbitals often changes a share by 10 to 60% of itself, and typically moves a centre by 0.1 eV, or by 0.3 for an early metal's d and 0.7 for a metal's p."}, "notes": ["Our DFT code projects the states on free atoms' orbitals, made orthogonal by Löwdin's method, and our own script averages over energy, so counts and shares are approximate.", "A shell's centre is the mean energy of the middle 80% of its filled states, over all its element's atoms, and its marks are the means around their 10% and 90% points. Its count includes its share of the bonds, so a formally empty shell has one too.", "Energies are from the Fermi level, and states are counted down to −12 eV, or −17 for Ba 5p. A shell may have gaps between its marks, so its centre is a mean and needn't be a level. Weight in a distant band can pull a mark far out, and the centre too.", "Densities of states are of both spins, and are converged to about 5%, except beside narrow peaks and in dips. Those at the Fermi level are averaged over about 0.1 eV, so beside a steep edge they take in its tail.", "The empty d shell of Ba is projected on for the shares, and not for the counts.", "The d shell of Ba is wide enough to take in part of the neighbours' states, so its weight at the Fermi level can be too high.", "These states are calculated without spin–orbit coupling, which would split Ba 5p."], "caution": "Some of these results are doubtful; see the notes after them.", "structure": {"cell": {"a": 4.473, "b": 11.79, "c": 8.347}, "sites": [["Ba", "4c", 0, 0.0458, 0.25], ["Mg", "8f", 0, 0.3254, 0.0619], ["Cu", "4c", 0, 0.7714, 0.25]], "relaxed_in": "r²SCAN", "starting_structure": "a calculated one from the Alexandria database"}, "values": {"filled_shells": {"Ba 5p": {"electrons_per_atom": 6.0, "centre_eV": -14.03, "lower_mark_eV": -14.2, "upper_mark_eV": -13.9}, "Cu 3d": {"electrons_per_atom": 9.9, "centre_eV": -2.96, "lower_mark_eV": -3.2, "upper_mark_eV": -2.7}}, "states_at_the_fermi_level_per_eV_per_atom": 0.59, "mean_states_per_eV_per_atom_in_ranges_from_the_fermi_level": {"−1.5 to 0 eV": 0.49, "−0.3 to 0 eV": 0.61, "0 to 0.3 eV": 0.51, "0 to 1.5 eV": 0.59}, "shares_at_the_fermi_level_percent": {"Ba 5d": 41, "Cu 3d": 2, "the rest": 56}, "states_at_the_fermi_level_per_eV_per_atom_of_its_element": {"Ba 5d": 0.97, "Cu 3d": 0.056}}, "ground_state": {"method": "r²SCAN", "program": "our DFT code", "energy_above_hull_meV_per_atom": 35, "magnetic_order": "none"}, "notes_on_the_results": {"notes": ["Within 1.5 eV of the Fermi level the density of states, per eV and atom and averaged over about 0.1 eV, is highest (0.82) at +0.65 eV. It stays above half of that from −1.33 to +1.08 eV. Within 1.5 eV of the Fermi level it is lowest (0.36) at the lower end of that range.", "The rest of the states lies in shells that aren't named, such as most elements' outer s, or in no orbital, as between the atoms. At the Fermi level it is so large that the named shells are a poor description. Most metals' empty p shells aren't projected on, so their neighbours' counts and shares take in part of that weight."]}, "run_times": {"this_property": ["Our DFT code, r²SCAN single point with density of states, 2 runs (8 atoms, 405 k-points, 2,048-point k-mesh for the density of states): 28 to 34 s each on 16 vCPUs (AMD EPYC).", "Of these, the runs added for the analysis of the shells (methods run: r²SCAN) used 7.5 vCPU-minutes.", "Of these, the runs added for the analysis of the Fermi level (methods run: r²SCAN) used 9.1 vCPU-minutes.", "A calculation may also rest on runs that weren't added for it."]}}